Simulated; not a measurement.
{"formula": "Tl3S5", "space_group": "P-1", "property": "Bader charges", "method": {"name": "r²SCAN+rVV10, with Bader's analysis of the density", "program": "our DFT code", "known_error": "In our tests on over 100 crystals, our DFT code's and VASP's mean charges of an element differed by 0.01 e in the median, and by about 0.3 e at most, in perchlorates, where our DFT code's match a calculation with all the electrons."}, "notes": ["Sites are numbered by element in the order of the structure's list, and are given only where an element's atoms differ by 0.05 e or more.", "A Bader charge is not an oxidation state: in a salt it's usually smaller, and in an alloy it also counts how the atoms share the space.", "Our own script averages the atoms' charges, and gives any maximum of the density on a bond between two like atoms of a non-metal or metalloid to those atoms.", "The values leave out spin–orbit coupling.", "The remaining notes are on the crystal's structure and ground state.", "Without spin–orbit coupling, a narrow gap in r²SCAN+rVV10 of a compound of Sb, Te, Hg or Tl can be too wide as well as too narrow."], "values": {"mean_charges_e": {"Tl": 0.62, "S": -0.37}, "charges_of_unlike_sites_e": {"S1": -0.52, "S2": -0.52, "S3": -0.16, "S4": -0.48, "S5": -0.17}, "mean_basin_volumes_Å3": {"Tl": 29.6, "S": 24.4}}, "structure": {"cell": {"a": 6.206, "b": 7.258, "c": 10.091, "alpha": 84.3, "beta": 80.07, "gamma": 70.59}, "sites": [["Tl", "2i", 0.0505, 0.2334, 0.4329], ["Tl", "2i", 0.2492, 0.7143, 0.9159], ["Tl", "2i", 0.3065, 0.1956, 0.7446], ["S", "2i", 0.1718, 0.4269, 0.1624], ["S", "2i", 0.2021, 0.9459, 0.1987], ["S", "2i", 0.2962, 0.1605, 0.0715], ["S", "2i", 0.4391, 0.8312, 0.5649], ["S", "2i", 0.4667, 0.4673, 0.4049]], "relaxed_in": "r²SCAN+rVV10", "starting_structure": "a calculated one from the Alexandria database"}, "ground_state": {"method": "r²SCAN+rVV10", "program": "our DFT code", "energy_above_hull_meV_per_atom": 44, "magnetic_order": "none"}, "run_times": {"this_property": ["Our DFT code, r²SCAN+rVV10 single point with Bader charges (16 atoms, 90 k-points): 10 s on 16 vCPUs (AMD EPYC)."]}}